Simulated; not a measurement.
{"formula": "FeTa2S6", "space_group": "C2/m", "property": "band gap", "method": {"name": "HSE06, without phonons or spin–orbit coupling", "program": "dft", "known_error": "In our tests on 44 magnetic insulators of 3d metals, HSE06 missed the measured gap, mostly an edge of absorption, by 0.7 eV on average, and was usually too wide."}, "notes": ["Whether the gap is direct is judged in the zone of the magnetic cell, which is twice as large as the crystal's primitive cell and folds its bands.", "HSE06 can open a false gap in a magnetic chalcogenide, pnictide or intermetallic compound of V, Cr, Fe, Co or Ni that is really a metal, or make a real gap far too wide: in one of our tests three times the measured one.", "HSE06 with spin–orbit coupling isn't set up here for magnets.", "Spin–orbit coupling, which is left out, may change this gap.", "The remaining notes are on the crystal's structure and ground state.", "Without a U, r²SCAN+rVV10 can turn an insulating sulfide or selenide with moments into a metal, as r²SCAN did GaV₄S₈ in our tests, though most such metals had no gap in HSE06 either.", "r²SCAN+rVV10 can give a metal moments that are too large, or that the real one lacks, and can choose the wrong order."], "caution": "Some of these results are doubtful; see the notes after them.", "structure": {"cell": {"a": 12.09, "b": 3.286, "c": 9.897, "beta": 118.33}, "sites": [["Fe", "2a", 0, 0, 0], ["Ta", "4i", 0.3232, 0, 0.7127], ["S", "4i", 0.0055, 0, 0.2309], ["S", "4i", 0.2106, 0, 0.122], ["S", "4i", 0.3361, 0, 0.4581]], "relaxed_in": "r²SCAN+rVV10", "starting_structure": "a calculated one from the Alexandria database"}, "values": {"band_gap_eV": 0.28, "gap_type": "indirect", "least_direct_gap_eV": 0.61, "band_gap_with_spin_orbit_eV": null}, "ground_state": {"method": "r²SCAN+rVV10", "program": "dft", "energy_above_hull_meV_per_atom": 53, "band_gap_eV": 0.0, "band_gap_with_spin_orbit_eV": 0.0, "magnetic_order": "antiferromagnetic", "kind_of_order_is_decided_in_this_method": false}, "notes_on_the_results": {"notes": ["HSE06's state is the lower of two that were found with the d or f orbitals filled differently, by 2 meV per atom.", "The remaining notes are on the crystal's structure and ground state.", "The magnetic order is undecided, since the lowest states are too close to rank with confidence."]}, "run_times": {"this_property": ["HSE06 single point with band energies (18 atoms, 60 k-points, bands at 9 k-points, spin-polarised): 84 s on 16 vCPUs (AMD EPYC).", "HSE06 single point with band energies, 2 runs (18 atoms, 60 k-points, spin-polarised): 68 s (bands at 7 k-points) and 73 s (bands at 9 k-points) on 32 vCPUs (AMD EPYC).", "PBEsol+U single point (18 atoms, 10 k-points, spin-polarised): 3.1 min on 4 vCPUs (Intel Xeon).", "PBEsol+U search for the lowest filling of the orbitals (18 atoms, 10 k-points, spin-polarised, light settings): 1.9 min on 4 vCPUs (AMD EPYC).", "PBEsol+U single point (18 atoms, 10 k-points, spin-polarised): 12 s on 4 vCPUs (Intel Xeon).", "Together these used 2.0 vCPU-hours."]}}